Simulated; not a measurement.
{"formula": "La2Co2In2C", "space_group": "C2/m", "property": "Bader charges", "method": {"name": "r²SCAN, with Bader's analysis of the density", "program": "our DFT code", "known_error": "In our tests on over 100 crystals, our DFT code's and VASP's mean charges of an element differed by 0.01 e in the median, and by about 0.3 e at most, in perchlorates, where our DFT code's match a calculation with all the electrons."}, "notes": ["A Bader charge is not an oxidation state: in a salt it's usually smaller, and in an alloy it also counts how the atoms share the space.", "Our own script averages the atoms' charges, and gives any maximum of the density on a bond between two like atoms of a non-metal or metalloid to those atoms.", "Electrons between the atoms, as in an electride, count as an atom's unless the density has a maximum there.", "The remaining notes are on the crystal's structure and ground state.", "r²SCAN puts the magnetic metals Cr, Fe and Co too low in energy beside many of their compounds, so one that has been made can seem unstable, most of all where that element is among its competing phases."], "caution": "The crystal's structure or ground state is in some doubt; see the notes after the results.", "structure": {"cell": {"a": 11, "b": 4.379, "c": 7.418, "beta": 124.93}, "sites": [["La", "4i", 0.4375, 0, 0.1696], ["Co", "4i", 0.1801, 0, 0.2286], ["In", "4i", 0.1789, 0, 0.5894], ["C", "2a", 0, 0, 0]], "relaxed_in": "r²SCAN", "starting_structure": "a calculated one from the Alexandria database"}, "values": {"mean_charges_e": {"La": 1.5, "Co": -0.48, "In": -0.4, "C": -1.24}, "mean_basin_volumes_Å3": {"La": 23.1, "Co": 17.3, "In": 26.1, "C": 13.3}}, "ground_state": {"method": "r²SCAN", "program": "our DFT code", "energy_above_hull_meV_per_atom": 112, "magnetic_order": "antiferromagnetic"}, "notes_on_the_results": {"notes": ["The remaining notes are on the crystal's structure and ground state.", "DFT often gives a metal weak moments that the real one lacks, so this one's may not be real."]}, "run_times": {"this_property": ["Our DFT code, r²SCAN single point with Bader charges (14 atoms, 384 k-points, spin-polarised): 98 s on 16 vCPUs (AMD EPYC)."]}}